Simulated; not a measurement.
{"formula": "Sn3As2Te2S4", "space_group": "R-3m", "property": "spin–orbit splittings at the band edges", "method": {"name": "r²SCAN with spin–orbit coupling", "program": "dft", "known_error": "In our tests on 11 semiconductors with no atom heavier than tellurium, r²SCAN's split-off energies were typically 5% under the measured ones (in Carrier and Wei, arXiv:cond-mat/0403409), while its gaps are usually too narrow, and its spin splittings have had only one test against measurement (Sakano et al., arXiv:1205.3005)."}, "notes": ["The bands, and so the gap, were made self-consistent with spin–orbit coupling, with no atom moved.", "The crystal has an inversion, which with time reversal keeps every level twofold, so no band's spins are split.", "Coordinates of k are in the reciprocal axes of the conventional cell.", "The remaining notes are on the crystal's structure and ground state.", "The ground state's two gaps alone don't show whether spin–orbit coupling has inverted the bands."], "caution": "The crystal's structure or ground state is in some doubt; see the notes after the results.", "structure": {"cell": {"a": 3.999, "c": 59.01}, "sites": [["Sn", "3a", 0, 0, 0], ["Sn", "6c", 0, 0, 0.2751], ["As", "6c", 0, 0, 0.4461], ["Te", "6c", 0, 0, 0.1939], ["S", "6c", 0, 0, 0.0856], ["S", "6c", 0, 0, 0.3622]], "relaxed_in": "r²SCAN+rVV10", "starting_structure": "a calculated one, made by putting other elements into a structure from the Materials Project or the Crystallography Open Database and relaxing it with the learned potential PET-OMat"}, "values": {"r²SCAN_gap_without_the_coupling_eV": 0.14, "r²SCAN_gap_with_the_coupling_eV": 0.1, "valence_top_at": "near k = (0.06, 0, 0.75)", "conduction_bottom_at": "zone-boundary point k = (0, 0, 1.5)", "valence_spin_splitting_meV": 0, "valence_spin_splitting_coefficient_α_eV_Å": 0, "conduction_spin_splitting_meV": 0, "conduction_spin_splitting_coefficient_α_eV_Å": 0}, "ground_state": {"method": "r²SCAN+rVV10", "program": "dft", "energy_above_hull_meV_per_atom": 87, "magnetic_order": "none"}, "notes_on_the_results": {"notes": ["Without the coupling, the conduction edge at the zone-boundary point k = (0, 0, 1.5) has three levels within 500 meV. With it, the second pair of levels there lies 455 meV higher than the first, and the third 649 meV higher. The closest fit to one threefold level has a split-off energy of 311 meV. That doesn't count as a value, since levels so far apart may be unrelated, and fit by chance.", "Without the coupling, the valence edge isn't a threefold level that lies clear of the other bands, so it gets no split-off energy.", "The remaining notes are on the crystal's structure and ground state.", "In r²SCAN+rVV10, a gap as narrow as this crystal's is often half the real one, or less."]}, "run_times": {"this_property": ["r²SCAN single point, 2 runs (11 atoms): 7 s (49 k-points) and 14 s (196 k-points) on 4 vCPUs (AMD EPYC).", "r²SCAN single point with band energies (11 atoms, 100 k-points, bands at 64 k-points): 9 s on 16 vCPUs (AMD EPYC).", "r²SCAN single point with band energies, 5 runs (11 atoms, 100 k-points): from 10 s (bands at 38 k-points) to 16 s (bands at 29 k-points) on 4 vCPUs (AMD EPYC), summing to 66 s.", "r²SCAN+SOC single point with band energies (11 atoms, 64 k-points, with a search for the band edges over many further k-points): 29 s on 16 vCPUs (AMD EPYC).", "Together these used 16 vCPU-minutes."]}}